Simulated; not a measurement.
{"film": "amorphous InGaZnO₄ (cooled at 3 K/ps)", "defect": "an oxygen vacancy", "method": "Plane-wave PAW DFT in VASP 6.6.1, with the potentials In_d, Ga_d_GW, Zn, O and H, at 450 eV, in a periodic amorphous cell of about 72 metal atoms, made self-consistent at the one k-point (¼, ¼, ¼). Each run begins with a rough one in PBEsol, which in a charged cell gives a BRMIX warning, as it starts from neutral atoms. Every run is a single point at a structure that r²SCAN relaxed in our DFT code, in a cell that a learned potential had quenched. A defect's structure is a minimum from a search about one site. It needn't be the lowest there, nor its charge the stable one. The cell has one defect for about 100 O, and a uniform background cancels any charge. Its O are matched to the perfect film's by the least movement, which also names any vacant site, and a distance from the defect is from the nearest of that site and its H. r²SCAN and LAK are meta-GGAs, and HSE06 is a screened hybrid. A quadrupole coupling, as NMR sees it, is C_Q = eQV_zz/h, where V_zz is the largest principal value in size of the electric field gradient at the nucleus, with the atoms at rest and no spin. η is that tensor's asymmetry, from 0 to 1, and near 1 the sign of C_Q means little. Q is 2.85783 for ²H, −25.58 for ¹⁷O, 772 for ¹¹⁵In, 107 for ⁷¹Ga and 122 for ⁶⁷Zn, in mb (Pyykkö, Mol. Phys. 116, 1328, 2018), the last good to 8%. The cores are frozen, so their polarisation is left out. The atoms described are any H, any hydroxyl's O, the nearest metal to any H on metal and, where electrons are trapped, the nearby metal or pair of metals whose spheres gain most s electrons in r²SCAN. Beside an H, those must also match the metals that hold the electrons in our DFT code. If that leaves no O or no metal, the most changed one is added, which is that within 4 Å whose 1s level the defect moves most, up or down. In, Ga and Zn count as bonded to O within 2.65, 2.35 and 2.5 Å, and to H within 2.45, 2.2 and 2.25, and H to O within 1.3.", "film's_making": "The film is modelled by 8 cubic, periodic and stoichiometric cells of 168 atoms, with no surface and no hydrogen of their own. A learned potential cooled each from a melt, at 3 K/ps from 1,900 to 700 K, at no pressure. r²SCAN relaxed the cells to zero pressure, though a cube keeps a shear stress of about 1 GPa, and aged them: it put a vacancy (neutral, and +2) or a proton at each O, or a hydride beside each metal atom, relaxed, undid that and relaxed again, and kept any form that was over 0.04 eV lower with no O–O or metal–metal bond. A wider search can still find lower ones. A sputtered or ALD film isn't made so, and its structure may differ.", "known_errors": "Against PySCF's r²SCAN with all electrons in 11 small molecules, the gradients at In, Ga and Zn were on average 10 to 12% too small with the usual potentials, and 2 to 4% with semicore ones, which free the next s and p shells. With either they were about 4% too small at O, and 3% too large at H. In four cells of amorphous InGaZnO₄, semicore potentials raised In's by 10%, Ga's by 9% and Zn's by 4%. No value here is corrected for that. In five defects' cells with the usual potentials, a cutoff of 600 eV or four k-points moved an element's in r²SCAN by under 1% on average. No larger cell was tried, and no second code has repeated a film.", "lab_check": "Against seven measured couplings of Zn, Ga and O in crystalline oxides and hydroxides, r²SCAN's median miss was 20%, which misses our bar of 15%, LAK's 20% and HSE06's 18%. r²SCAN's were 20 to 26% too small at three Ga, 43% at the one Zn, and up to 17% too large at three O. With semicore potentials, which we tried afterwards, its median miss was 18%. We found none at In or H, or in a film.", "series": "Quadrupole couplings: oxygen vacancies in amorphous InGaZnO₄ (cooled at 3 K/ps)", "cell": {"name": "cell 2, site 154", "atoms_with_no_defect": "In24 Ga24 Zn24 O96", "side_Å": 12.95, "film's_density_g/cm³": 5.88}, "charge": "+2", "metals_about_the_vacant_site_in_the_perfect_film": "In2GaZn", "atoms_within_4_Å_of_the_defect_or_described_below,_by_their_numbers_in_this_cell,_xyz_in_Å": "the vacant site: 0.00 0.00 0.00; O 164: -0.68 1.17 1.24; In 10: -1.15 -1.94 -0.75; In 4: -0.85 -0.60 2.25; Zn 69: -0.02 2.50 -0.09; O 91: 1.91 2.04 -0.03; Ga 31: 2.83 0.48 -0.20; O 74: 0.85 -2.73 -0.39; O 153: 2.61 -0.79 1.13; O 105: -1.63 -2.20 1.23; O 120: -2.58 -0.57 -1.50; O 99: 2.57 -0.50 -1.83; O 144: -1.64 2.58 -1.14; O 128: -0.38 -1.85 -2.69; Ga 43: 1.20 -0.94 -3.03; Ga 42: 2.22 -2.58 0.83; O 127: 0.23 0.52 -3.60; Zn 51: -1.73 2.25 2.36; Zn 68: -3.12 1.44 -1.62; Zn 65: -1.63 -0.11 -3.45; O 112: 0.41 -1.43 3.61", "nuclei": [{"nucleus": "¹⁷O of atom 105", "is": "the most changed O within 4 Å", "neighbours_(and_how_many_O_each_metal_has)": "In at 2.05 Å (5 O), In at 2.06 Å (4 O), In at 2.17 Å (5 O)", "from_the_defect_Å": 3.0, "in_the_perfect_film": "In at 2.07 Å (6 O), In at 2.10 Å (5 O), In at 2.18 Å (5 O)", "moved_from_there_Å": 0.18, "in_the_perfect_film_in_r²SCAN": {"C_Q_MHz": 5.25, "η": 0.51}, "C_Q_MHz": {"r²SCAN": 6.51, "LAK": 6.01, "HSE06": 6.8}, "η": {"r²SCAN": 0.33, "LAK": 0.36, "HSE06": 0.33}}, {"nucleus": "¹¹⁵In of atom 10", "is": "the most changed metal within 4 Å", "neighbours": "O at 2.05, 2.09, 2.12, 2.18 and 2.19 Å; nearest metal In at 3.08 Å", "from_the_defect_Å": 2.38, "in_the_perfect_film": "O at 2.07, 2.10, 2.16, 2.19, 2.21 and 2.31 Å; nearest metal In at 3.16 Å", "moved_from_there_Å": 0.22, "in_the_perfect_film_in_r²SCAN": {"C_Q_MHz": -232, "η": 0.61}, "C_Q_MHz": {"r²SCAN": 356, "LAK": 351, "HSE06": 374}, "η": {"r²SCAN": 0.69, "LAK": 0.69, "HSE06": 0.69}}], "other_atoms_within_4_Å": {"columns": "the atom (and its neighbours), its distance from the defect in Å, C_Q in MHz in the perfect film in r²SCAN, the same here in r²SCAN, LAK and HSE06, and η here in r²SCAN", "rows": ["O 164 (InZn2) 1.83 1.54 5.54 5.02 5.83 0.82", "In 4 (4 O, was 5 O) 2.48 -183 318 312 336 0.35", "Zn 69 (4 O, was 5 O) 2.51 -26.0 30.9 31.5 31.2 0.25", "O 91 (Ga2Zn, was Ga2Zn2) 2.79 -2.96 5.96 5.53 6.16 0.31", "Ga 31 (4 O) 2.88 10.3 22.0 22.1 22.6 0.72", "O 74 (In2Ga) 2.89 4.74 5.62 5.25 5.82 0.44", "O 153 (InGa2) 2.95 4.67 4.73 4.37 4.97 0.82", "O 120 (InGaZn2) 3.04 3.28 4.06 3.78 4.26 0.33", "O 99 (Ga3) 3.20 6.36 6.09 5.68 6.29 0.42", "O 144 (GaZn2) 3.26 4.76 5.10 4.70 5.31 0.21", "O 128 (In2GaZn) 3.28 3.89 4.27 4.06 4.40 0.52", "Ga 43 (4 O) 3.39 -17.2 15.6 15.6 16.3 0.80", "Ga 42 (4 O) 3.50 12.5 16.9 16.8 17.4 0.26", "O 127 (InGaZn) 3.64 4.32 4.48 4.12 4.64 0.48", "Zn 51 (4 O) 3.69 -20.0 34.2 34.5 -35.7 0.97", "Zn 68 (4 O) 3.80 18.5 19.5 19.7 20.0 0.02", "Zn 65 (5 O) 3.82 15.4 22.8 23.3 23.1 0.66", "O 112 (In2Ga) 3.91 5.97 5.62 5.21 5.89 0.20"]}, "run_times": ["r²SCAN ground state, with core levels and field gradients, in VASP, 2 runs (167 to 168 atoms): 777 to 949 s each on 16 vCPUs (AMD EPYC).", "LAK ground state, with core levels and field gradients, in VASP (167 atoms): 1,001 s on 16 vCPUs (AMD EPYC).", "HSE06 ground state, with core levels and field gradients, in VASP (167 atoms): 3,352 s on 16 vCPUs (AMD EPYC)."]}